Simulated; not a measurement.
{"formula": "La2Bi4O9", "space_group": "P-3c1", "property": "effective masses", "method": {"name": "r²SCAN without spin–orbit coupling or phonons, as the bare bands' conductivity masses, averaged over each edge's carriers at 300 K", "program": "The DFT code and BoltzTraP2 26.3.1", "known_error": "Without spin–orbit coupling, masses in compounds of Tl, Pb, Bi, Po or At can be far off, and in our tests on two lead chalcogenides were about four times the measured ones or more."}, "notes": ["A carrier's mass is the harmonic mean over directions.", "The distance to the next band is the least at one k-point, among the states within 0.1 eV of the edge.", "Spin–orbit coupling on its heavy atoms can change the masses markedly.", "The remaining notes are on the crystal's structure and ground state.", "With spin–orbit coupling a gap in r²SCAN is usually too narrow, so it needn't be nearer the real one than the gap without."], "caution": "Some of these results are doubtful; see the notes after them.", "structure": {"cell": {"a": 6.259, "c": 14.813}, "sites": [["La", "4c", 0, 0, 0.1339], ["Bi", "4d", "1/3", "2/3", 0.0263], ["Bi", "4d", "1/3", "2/3", 0.3062], ["O", "6f", 0.2822, 0, 0.25], ["O", "12g", 0.0901, 0.3944, 0.9251]], "relaxed_in": "r²SCAN", "starting_structure": "a calculated one from the Alexandria database"}, "values": {"electron_mass_mₑ": 0.96, "electron_masses_by_direction_mₑ": {"in the ab plane": 1.2, "along c": 0.7}, "electron_density_of_states_mass_mₑ": 1.8, "effective_density_of_conduction_states_at_300_K_per_cm3": 6e+19, "conduction_bottom_at": "K", "distance_to_the_next_conduction_band_eV": 0.26, "hole_mass_mₑ": 0.94, "hole_masses_by_direction_mₑ": {"in the ab plane": 0.74, "along c": 2.0}, "hole_density_of_states_mass_mₑ": 1.0, "effective_density_of_valence_states_at_300_K_per_cm3": 2.6e+19, "valence_top_at": "Γ", "distance_to_the_next_valence_band_eV": 0.0}, "ground_state": {"method": "r²SCAN", "program": "dft", "energy_above_hull_meV_per_atom": 111, "magnetic_order": "none"}, "notes_on_the_results": {"notes": ["With spin–orbit coupling the conduction bottom is at M, so the electrons' masses may differ from these.", "The remaining notes are on the crystal's structure and ground state.", "Another structure of this formula, one from the Materials Project in space group C2, lies 53 meV per atom below the crystal.", "The ground state's band edges weren't searched for again with spin–orbit coupling, so its gap with that may be too wide.", "Without spin–orbit coupling, a wide gap in r²SCAN of an oxide of Bi is typically within about 10% of the measured edge of absorption."]}, "run_times": {"this_property": ["r²SCAN single point with band energies, 6 runs (30 atoms, 36 k-points): from 21 s (bands at 19 k-points) to 1.9 min (bands at 320 k-points) on 16 vCPUs, summing to 6.2 min.", "BoltzTraP2, band interpolation and Boltzmann transport (30 atoms, 5 bands, 495 irreducible k-points): 7 s on 4 vCPUs (AMD EPYC).", "Together these used 1.7 vCPU-hours."]}}